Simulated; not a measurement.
{"formula": "MgPt7Si2", "space_group": "I4/mmm", "property": "electric field gradients and quadrupole couplings", "method": {"name": "r²SCAN", "program": "dft", "known_error": "In our tests on 74 crystals, 83 quadrupole couplings of various elements lay typically 10% from the measured ones, and within 25% four times in five, though small ones can be far off."}, "notes": ["Spin–orbit coupling is left out, which can move the gradients at and beside Pt. In our tests it moved some heavy elements' by next to nothing, and Bi's in Bi₂Se₃ by over half."], "caution": "Some of these results are doubtful; see the notes after them.", "structure": {"cell": {"a": 3.969, "c": 19.535}, "sites": [["Mg", "2a", 0, 0, 0], ["Pt", "2b", 0, 0, 0.5], ["Pt", "4d", 0, 0.5, 0.25], ["Pt", "8g", 0, 0.5, 0.1033], ["Si", "4e", 0, 0, 0.326]], "relaxed_in": "r²SCAN", "starting_structure": "a calculated one from the Alexandria database"}, "values": {"sites": null}, "ground_state": {"method": "r²SCAN", "program": "dft", "energy_above_hull_meV_per_atom": 0, "magnetic_order": "none"}, "notes_on_the_results": {"notes": ["The gradients are for atoms at rest. Vzz is the tensor's principal value of largest size, in 10²¹ V/m², and η its asymmetry. A site's number counts its element's sites in the structure's order. None is given as a value, since a gradient at Pt didn't settle.", "At Pt1, Vzz = −12.0 along c and η = 0.", "The gradient at Pt2 didn't settle, since its Vzz of about −0.29 changes by 0.11 on a coarser mesh of k-points.", "At Pt3, Vzz = −9.65 at right angles to c and η = 0.10.", "By Löwdin's projections, Pt1's d orbitals hold 9.21 electrons, and dxy + dx²−y² − (dxz + dyz)/2 − dz² is +0.08, with z along the axis of Vzz; Pt3's d orbitals hold 9.08 electrons, and dxy + dx²−y² − (dxz + dyz)/2 − dz² is +0.16, with z along the axis of Vzz. These counts move charge from anions to cations, so they compare only between sites with like neighbours, and to about 0.03 electron. A positive imbalance makes Vzz more positive, but uneven p orbitals, which aren't counted, often outweigh it.", "Vzz at other sites: Mg +0.08, Si +0.61.", "At another element's site that isn't called unsure, a coarser mesh of k-points may change the gradient by up to a quarter, or by 0.04 × 10²¹ V/m² where it is small."]}, "run_times": {"this_property": ["r²SCAN single point with electric field gradients, 2 runs (10 atoms, 800 eV cutoff): 24 s (1,600 k-points) and 33 s (2,700 k-points) on 16 vCPUs (AMD EPYC).", "r²SCAN single point (10 atoms, 675 k-points): 25 s on 4 vCPUs (AMD EPYC).", "Together these used 17 vCPU-minutes."]}}